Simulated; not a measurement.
{"formula": "GdNi4B", "space_group": "P6/mmm", "property": "surface energy and work function", "of": {"face": "(1 0 -1 1)", "terminations": ["Gd, with Ni at 0.61 Å beneath it as cut", "Ni, with Ni at 0.15 Å and 2 Ni at 0.46 Å beneath it as cut"]}, "method": {"name": "r²SCAN on a slab", "program": "dft", "known_error": "In our r²SCAN tests on four faces of Fe and Ni, work functions were 0.25 to 1.0 eV too low, and Fe's mean surface energy matched measurement; other magnets' are untested."}, "notes": ["The slab was started in the crystal's magnetic order, and no other was tried at the face.", "The surface stress is rough: in our test on one face of a metal, it went from 0.8 to 1.9 N/m with the mesh and the thickness.", "The moments are sizes, for each element's outermost atoms, however deep those lie. Each is within a sphere whose radius is about 0.4 of its atom's shortest bond, so a change in that bond at the face changes the value by that alone.", "The cut breaks 29.8 Gd–Ni (2.87 to 3.20 Å), 24.8 Ni–Ni (2.47 to 2.87 Å), 7.4 Gd–B (2.87 Å), 5.0 Ni–B (2.03 Å) and 2.5 Gd–Gd (3.44 Å) bonds per nm², for the two new faces together.", "The slab's two sides differ, so its energy and stress are their means, and any pair of numbers is in the order of the terminations.", "The slab is bare and stoichiometric. A learned potential (PET-OMat, with Tb for Gd) chose its cut and starting positions, from which r²SCAN relaxed it, with its middle held. A reconstruction may have been missed, and no other thickness was tried.", "The remaining notes are on the crystal's structure and ground state.", "r²SCAN can choose the wrong magnetic order in a metal."], "structure": {"cell": {"a": 4.966, "c": 6.889}, "sites": [["Gd", "1a", 0, 0, 0], ["Gd", "1b", 0, 0, 0.5], ["Ni", "2c", "1/3", "2/3", 0], ["Ni", "6i", 0.5, 0, 0.2922], ["B", "2d", "1/3", "2/3", 0.5]], "relaxed_in": "r²SCAN", "starting_structure": "a calculated one from the Materials Project", "slab": {"atoms": 36, "thickness_A": 10.9, "surface_cell": {"a": 4.97, "b": 8.49, "gamma": 73.0}}}, "values": {"mean_surface_energy_J_per_m2": 2.11, "work_function_eV": [3.12, 4.49], "mean_tensile_surface_stress_averaged_over_directions_N_per_m": 1.5, "outer_atoms_move_out_from_slab_middle_A": [{"Gd": -0.01}, {"Ni": -0.22}], "moment_within_spheres_of_topmost_atoms_μB": [{"Gd": 7.08}, {"Gd": 7.07}], "their_moment_within_spheres_in_the_crystal_μB": [{"Gd": 7.04}, {"Gd": 7.05}]}, "ground_state": {"method": "r²SCAN", "program": "dft", "energy_above_hull_meV_per_atom": 0, "magnetic_order": "ferromagnetic"}, "notes_on_the_results": {"notes": ["Another cut of this face gives 2.09 J/m²."]}, "run_times": {"this_property": ["The learned potential PET-OMat, first guess at the structure, which DFT may not use (12 atoms): 9 s on 4 vCPUs (Intel Xeon).", "The learned potential PET-OMat, screening and relaxations of candidate slabs, 3 runs (at most 96 atoms): from 66 s (1 face) to 2.9 min (12 faces) on 16 vCPUs, summing to 5.3 min.", "r²SCAN relaxation in a fixed cell, 4 runs (spin-polarised, cell with vacuum, 5 steps): from 31 s (24 atoms, 64 k-points) to 9.0 min (72 atoms, 20 k-points) on 16 vCPUs, summing to 17 min.", "r²SCAN single point, 8 runs (spin-polarised): from 15 s (12 atoms, 1,210 k-points) to 9.5 min (72 atoms, 42 k-points, cell with vacuum) on 16 vCPUs, summing to 26 min.", "Together these used 13 vCPU-hours.", "These runs were for 4 cuts of its faces together."]}}